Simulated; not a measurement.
{"formula": "Si3P4", "space_group": "P-43m", "property": "lattice thermal conductivity", "of": {"temperature_K": 300}, "method": {"name": "the phonons' Boltzmann equation with three-phonon, four-phonon and isotope scattering, and wave-like tunnelling between branches, on forces from r²SCAN", "program": "The DFT code, phono3py 4.13 and FourPhonon 1.3, with our own scripts for the force constants", "known_error": "In our test of r²SCAN near 300 K on 44 crystals that are bonded in three dimensions, it lay typically 13% above single crystals' measured values and 50% above polycrystals', and one in ten was off by a factor of 2."}, "notes": ["The conductivity is a mean over directions, for the perfect lattice as it is at 0 K, whether or not that survives to this temperature.", "The force constants were fitted to the forces in 84 randomly displaced supercells, with Born charges found by perturbation theory with r²SCAN.", "The strongest bonds set the cubic forces' share, which says little of a loosely held atom.", "The carriers' medians are weighted by the heat that each mode carries, and that of the free path needn't be the product of the other two. These medians follow whichever modes still carry the heat, so more scattering can raise them.", "Branches are counted from the lowest at each wavevector.", "The phonons' mesh has 1,331 wavevectors, and a listed mode's share of the heat is that of all its equivalent wavevectors together. The modes nearest Γ also stand for the longer waves that the mesh misses, so their shares, and those of the lowest frequencies, depend on the mesh.", "The grains' walls are taken to scatter every phonon.", "Wavevectors q are in the reciprocal axes of the conventional cell."], "values": {"conductivity_W_per_m_K": 39, "isotopically_pure_conductivity_W_per_m_K": 40, "conductivity_in_100_nm_grains_W_per_m_K": 18, "frequency_below_which_heat_is_carried_in_100_nm_grains_cm-1": {"50%": 127, "90%": 227}, "percent_of_heat_by_the_lowest_three_branches_in_100_nm_grains": 60, "lattice_thermal_diffusivity_mm2_per_s": 22, "isochoric_heat_capacity_MJ_per_m3_K": 1.8, "heat_carriers": {"median_free_path_nm": 120, "median_speed_km_per_s": 3.8, "median_lifetime_ps": 29, "percent_of_heat_capacity_that_carries_half_the_heat": 2.6}, "frequency_below_which_heat_is_carried_cm-1": {"50%": 102, "90%": 202}, "percent_of_heat_by_frequency_cm-1": {"0 to 50": 17, "50 to 75": 10, "75 to 100": 22, "100 to 125": 17, "125 to 150": 9, "150 to 175": 6, "175 to 200": 7, "200 to 225": 6, "225 to 250": 1, "over 250": 4}, "percent_of_heat_by_branch": {"1": 25, "2": 24, "3": 26, "4": 2, "5": 2, "6": 4, "7 to 21": 17}, "modes_that_carry_the_most_heat": [{"branch": 3, "at": "q = (1/11, 0, 0)", "equivalent_wavevectors": 6, "frequency_cm-1": 42, "speed_km_per_s": 7.0, "lifetime_ps": 170, "percent_of_heat": 5.8}, {"branch": 3, "at": "q = (2/11, 1/11, 0)", "equivalent_wavevectors": 24, "frequency_cm-1": 96, "speed_km_per_s": 6.2, "lifetime_ps": 50, "percent_of_heat": 3.5}, {"branch": 1, "at": "q = (1/11, 1/11, 0)", "equivalent_wavevectors": 12, "frequency_cm-1": 33, "speed_km_per_s": 3.9, "lifetime_ps": 190, "percent_of_heat": 3.3}, {"branch": 3, "at": "q = (1/11, 1/11, 0)", "equivalent_wavevectors": 12, "frequency_cm-1": 65, "speed_km_per_s": 7.2, "lifetime_ps": 41, "percent_of_heat": 2.5}, {"branch": 1, "at": "q = (1/11, 0, 0)", "equivalent_wavevectors": 6, "frequency_cm-1": 31, "speed_km_per_s": 5.1, "lifetime_ps": 140, "percent_of_heat": 2.4}, {"branch": 2, "at": "q = (1/11, 0, 0)", "equivalent_wavevectors": 6, "frequency_cm-1": 31, "speed_km_per_s": 5.1, "lifetime_ps": 140, "percent_of_heat": 2.4}, {"branch": 1, "at": "q = (2/11, 1/11, 0)", "equivalent_wavevectors": 24, "frequency_cm-1": 57, "speed_km_per_s": 4.6, "lifetime_ps": 51, "percent_of_heat": 2.0}, {"branch": 3, "at": "q = (2/11, 1/11, 1/11)", "equivalent_wavevectors": 24, "frequency_cm-1": 109, "speed_km_per_s": 6.4, "lifetime_ps": 28, "percent_of_heat": 2.0}], "heat_capacity_weighted_anharmonic_linewidth_percent_of_frequency": 0.35, "cubic_forces_at_classical_thermal_displacements_percent_of_harmonic": 15, "four_phonon_percent_of_heat_carrying_phonons_scattering": 4, "tunnelling_percent_of_conductivity": 0}, "structure": {"cell": {"a": 5.083}, "sites": [["Si", "3c", 0, 0.5, 0.5], ["P", "4e", 0.2274, 0.2274, 0.2274]], "relaxed_in": "r²SCAN", "starting_structure": "a calculated one from the Alexandria database"}, "ground_state": {"method": "r²SCAN", "program": "dft", "energy_above_hull_meV_per_atom": 31, "magnetic_order": "none"}, "notes_on_the_results": {"notes": ["The conductivity would be 5% higher without four-phonon scattering, and 2% lower in the relaxation-time approximation.", "Our own correction for the longest sound waves, which phono3py's mesh samples poorly, gives 9% of the conductivity.", "By the fitted force constants, the lowest optical mode at Γ is 162 cm⁻¹, with 55% of its kinetic energy on P and 45% on Si; and the lowest mode of the waves that double the cell, at R, is 79 cm⁻¹, with 59% of its kinetic energy on P and 41% on Si. A mode can be low because its atoms are heavy, so these shares needn't show which atom is held most loosely.", "A separate calculation of its harmonic spectrum, by frozen waves, found no imaginary mode at its own wavevectors.", "The remaining notes are on the crystal's structure and ground state.", "At its size, the gap in r²SCAN is typically 20 to 40% too narrow, by our tests, and can be under half the real one."]}, "run_times": {"this_property": ["Drawing of randomly displaced supercells: 1 s on 4 vCPUs (AMD EPYC).", "r²SCAN single point, 72 runs: from 8 s (21 atoms, 18 k-points) to 19 s (35 atoms, 12 k-points) on 4 vCPUs (AMD EPYC), summing to 16 min.", "r²SCAN single point, 16 runs: from 6 s to 11 s (both of those: 35 atoms, 16 k-points) on 16 vCPUs (AMD EPYC), summing to 2.0 min.", "r²SCAN DFPT permittivity and Born charges with their ground state (7 atoms, 500 k-points, 14×14×14 k-mesh for the density and further k-points of its own for the field's response): 37 s on 4 vCPUs (Intel Xeon 6975P-C).", "phono3py and FourPhonon, phonon Boltzmann transport with three-phonon scattering and randomly sampled four-phonon processes, after a fit of force constants to given forces (7 atoms, 1,331 three-phonon q-points): 83 s on 16 vCPUs (AMD EPYC).", "Together these used 2.1 vCPU-hours."]}}